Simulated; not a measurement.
{"series": "Loss of a proton from M(IV) with 2 × phosphate, at a net charge of 0", "what_changes": "the element M", "about": "These values are gathered from the members' own records, and the series may have further members that aren't given here. A pair of members is compared in the methods that have both. The methods disagree on it if two put it in opposite orders, each by more than any stated margin, and it's otherwise too close to tell if one is within that margin. Signs are counted likewise. A percentage is null where the mean size is within the margin. Agreement between methods doesn't show that they're right.", "quantities": [{"quantity": "pKa, with 12 outer waters", "methods_and_checks": ["Single points in def2-TZVPD and SMD water, with any CCSD(T) in a local approximation (DLPNO) and near its basis limit, on B3LYP-D4's structures and vibrations of the lowest forms that a learned potential proposed, at 25 °C. Any CCSD(T) has ωB97M-V's outer waters. All methods share their arrangements, which scatter by about 6 kJ/mol a solute, so small differences between members may be chance. Against 183 pKa values of complexes and oxoacids that were measured, or follow from measured constants, ωB97M-V's values with 12 outer waters were 1.6 powers of ten off on average (26% of their mean size), with a mean error of −0.3. The other methods' average misses were: PBE0-D3(BJ) 2.2, r²SCAN-D4 2.6, CCSD(T) 2.1 (on 81). Between like-charged cases that differ only in the ion or the ligand, the 1548 changes were off by 55% of their measured mean size, and 90% of the 1221 of a power of ten or more had the right sign. Within one oxidation state, the 563 changes were off by 80% of their measured mean size, and 85% of the 362 of a power of ten or more had the right sign. The check of ωB97M-V, whose marks were 2 powers of ten, 50% and 85%, was missed. "], "members": [{"member": "Ti", "note": "[TiO(H₂PO₄)₂(H₂O)₃] ⇌ [Ti(H₂PO₄)₂(OH)₃(H₂O)]⁻ + H⁺.", "ωB97M-V": 2.8, "PBE0-D3(BJ)": 0.4, "r²SCAN-D4": -0.8}, {"member": "Ge", "note": "[Ge(H₂PO₄)₂(OH)₂(H₂O)] + H₂O ⇌ [Ge(H₂PO₄)₂(OH)₃(H₂O)]⁻ + H⁺. Its record lists a doubt.", "ωB97M-V": 0.6, "PBE0-D3(BJ)": 1.6, "r²SCAN-D4": -0.5}, {"member": "Zr", "note": "[Zr(HPO₄)(H₂PO₄)(OH)(H₂O)₅] ⇌ [Zr(HPO₄)₂(OH)(H₂O)₂]⁻ + 3 H₂O + H⁺.", "ωB97M-V": 3.8, "PBE0-D3(BJ)": -0.2, "r²SCAN-D4": 2.2}, {"member": "Hf", "note": "[Hf(HPO₄)(H₂PO₄)(OH)(H₂O)₃] ⇌ [Hf(HPO₄)₂(OH)(H₂O)₂]⁻ + H₂O + H⁺.", "ωB97M-V": 2.0, "PBE0-D3(BJ)": 0.0, "r²SCAN-D4": -0.2}], "agreement": {"margin": 0.5, "all methods": {"on_each_member's_sign": {"agree": 0, "disagree": 1, "too_close_to_tell": 3}, "on_each_pair's_order": {"agree": 0, "disagree": 5, "too_close_to_tell": 1}}, "PBE0-D3(BJ) against ωB97M-V": {"on_each_member's_sign": {"agree": 1, "disagree": 0, "too_close_to_tell": 3}, "on_each_pair's_order": {"agree": 0, "disagree": 4, "too_close_to_tell": 2}, "mean_difference": -1.85, "mean_absolute_difference_as_percent_of_the_mean_size": 102.2, "mean_absolute_difference_in_changes_between_members_as_percent_of_their_mean_size": 148.1}, "r²SCAN-D4 against ωB97M-V": {"on_each_member's_sign": {"agree": 1, "disagree": 1, "too_close_to_tell": 2}, "on_each_pair's_order": {"agree": 3, "disagree": 1, "too_close_to_tell": 2}, "mean_difference": -2.12, "mean_absolute_difference_as_percent_of_the_mean_size": 92.4, "mean_absolute_difference_in_changes_between_members_as_percent_of_their_mean_size": 77.9}}}, {"quantity": "pKa, with no outer waters", "methods_and_checks": ["Single points in def2-TZVPD and SMD water, with any CCSD(T) in a local approximation (DLPNO) and near its basis limit, on B3LYP-D4's structures and vibrations of the lowest forms that a learned potential proposed, at 25 °C. Each species' form was chosen by ωB97M-V, allowing for outer waters, and so needn't be its lowest without them, or in another method. Against 184 pKa values of complexes and oxoacids that were measured, or follow from measured constants, ωB97M-V's values with no outer waters were 3.7 powers of ten off on average (61% of their mean size), with a mean error of −1.6. The other methods' average misses were: PBE0-D3(BJ) 3.7, r²SCAN-D4 3.6, LC-ωPBE-D3(BJ) 3.8, CCSD(T) 4.3 (on 98). Between like-charged cases that differ only in the ion or the ligand, the 1583 changes were off by 91% of their measured mean size, and 87% of the 1256 of a power of ten or more had the right sign. Within one oxidation state, the 564 changes were off by 118% of their measured mean size, and 85% of the 363 of a power of ten or more had the right sign. The check of ωB97M-V, whose marks were 2 powers of ten, 50% and 85%, was missed. "], "members": [{"member": "Ti", "note": "[TiO(H₂PO₄)₂(H₂O)₃] ⇌ [Ti(H₂PO₄)₂(OH)₃(H₂O)]⁻ + H⁺.", "ωB97M-V": -0.2, "PBE0-D3(BJ)": 0.9, "r²SCAN-D4": -1.4, "LC-ωPBE-D3(BJ)": 2.9}, {"member": "Ge", "note": "[Ge(H₂PO₄)₂(OH)₂(H₂O)] ⇌ [Ge(H₂PO₄)₂(OH)₃]⁻ + H⁺. Its record lists a doubt.", "ωB97M-V": -4.9, "PBE0-D3(BJ)": -1.9, "r²SCAN-D4": -3.4, "LC-ωPBE-D3(BJ)": -2.0, "CCSD(T)": -2.9}, {"member": "Zr", "note": "[Zr(HPO₄)(H₂PO₄)(OH)(H₂O)₄] ⇌ [Zr(HPO₄)₂(OH)(H₂O)₂]⁻ + 2 H₂O + H⁺.", "ωB97M-V": -2.2, "PBE0-D3(BJ)": 1.1, "r²SCAN-D4": 0.6, "LC-ωPBE-D3(BJ)": 0.2}, {"member": "Hf", "note": "[Hf(HPO₄)(H₂PO₄)(OH)(H₂O)₃] ⇌ [Hf(HPO₄)₂(OH)(H₂O)₂]⁻ + H₂O + H⁺.", "ωB97M-V": -0.4, "PBE0-D3(BJ)": 2.2, "r²SCAN-D4": 1.4, "LC-ωPBE-D3(BJ)": 1.7}], "agreement": {"margin": 0.5, "all methods": {"on_each_member's_sign": {"agree": 1, "disagree": 2, "too_close_to_tell": 1}, "on_each_pair's_order": {"agree": 4, "disagree": 2}}, "PBE0-D3(BJ) against ωB97M-V": {"on_each_member's_sign": {"agree": 1, "disagree": 1, "too_close_to_tell": 2}, "on_each_pair's_order": {"agree": 4, "disagree": 0, "too_close_to_tell": 2}, "mean_difference": 2.5, "mean_absolute_difference_as_percent_of_the_mean_size": 129.9, "mean_absolute_difference_in_changes_between_members_as_percent_of_their_mean_size": 44.0}, "r²SCAN-D4 against ωB97M-V": {"on_each_member's_sign": {"agree": 1, "disagree": 1, "too_close_to_tell": 2}, "on_each_pair's_order": {"agree": 4, "disagree": 1, "too_close_to_tell": 1}, "mean_difference": 1.23, "mean_absolute_difference_as_percent_of_the_mean_size": 94.8, "mean_absolute_difference_in_changes_between_members_as_percent_of_their_mean_size": 77.4}, "LC-ωPBE-D3(BJ) against ωB97M-V": {"on_each_member's_sign": {"agree": 1, "disagree": 0, "too_close_to_tell": 3}, "on_each_pair's_order": {"agree": 5, "disagree": 0, "too_close_to_tell": 1}, "mean_difference": 2.62, "mean_absolute_difference_as_percent_of_the_mean_size": 136.4, "mean_absolute_difference_in_changes_between_members_as_percent_of_their_mean_size": 22.0}}}]}